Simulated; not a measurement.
{"formula": "Sc5Mg2Co2Pd", "space_group": "P4/mbm", "property": "electric field gradients and quadrupole couplings", "method": {"name": "r²SCAN", "program": "our DFT code", "known_error": "In our tests on 74 crystals, none a known magnet or with a U, 83 quadrupole couplings lay typically 10% from the measured ones, but small ones can be far off, and in four salts with nearly degenerate d orbitals Fe's Mössbauer splittings were mostly 1.6 to 3 times too large."}, "notes": ["The gradients are for atoms at rest. Vzz is the tensor's principal value of largest size. A coupling is the size of eQVzz/h, for the isotope's tabulated quadrupole moment Q (Stone, IAEA, INDC(NDS)-0833, 2021). A site's number counts its element's sites in the structure's order.", "The gradient at Pd is what is left of large parts that cancel. In our repeats of gradients over 0.3 × 10²¹ V/m² that passed our other checks, our DFT code's and VASP's sizes differed by over a quarter at 3 of 36 sites of Pd and 12 of 55 of Pt.", "The gradients are those of the magnetic state, whose order, uneven filling of the orbitals or slight distortion can give a site a gradient or an asymmetry that the structure's symmetry forbids. Where it makes a site's atoms differ, the largest is given. An NQR line leaves out the hyperfine field of that order, which would split it.", "The remaining notes are on the crystal's structure and ground state.", "r²SCAN puts the magnetic metals Cr, Fe and Co too low in energy beside many of their compounds, so one that has been made can seem unstable, most of all where that element is among its competing phases.", "r²SCAN can give a metal moments that are too large, or that the real one lacks, and can choose the wrong order."], "caution": "Some of these results are doubtful; see the notes after them.", "values": {"sites": {"Sc1": {"Vzz_1e21_V_per_m2": 4.37, "asymmetry": 0.16, "Vzz_axis": "at right angles to c", "isotope": "45Sc", "quadrupole_coupling_size_MHz": 23.2, "highest_NQR_line_MHz": 4.97}, "Sc2": {"Vzz_1e21_V_per_m2": 3.23, "asymmetry": 0.31, "Vzz_axis": "at right angles to c", "isotope": "45Sc", "quadrupole_coupling_size_MHz": 17.2, "highest_NQR_line_MHz": 3.65}, "Mg": {"Vzz_1e21_V_per_m2": -0.67, "asymmetry": 0.13, "isotope": "25Mg", "quadrupole_coupling_size_MHz": 3.24, "highest_NQR_line_MHz": 0.969}, "Co": {"Vzz_1e21_V_per_m2": 5.52, "asymmetry": 0.68, "isotope": "59Co", "quadrupole_coupling_size_MHz": 56.1, "highest_NQR_line_MHz": 11.4}, "Pd": {"Vzz_1e21_V_per_m2": -3.06, "asymmetry": 0.0, "isotope": "105Pd", "quadrupole_coupling_size_MHz": 48.8, "highest_NQR_line_MHz": 14.6}}}, "structure": {"cell": {"a": 10.954, "c": 3.256}, "sites": [["Sc", "2c", 0, 0.5, 0.5], ["Sc", "8j", 0.0698, 0.2034, 0.5], ["Mg", "4g", 0.1761, 0.6761, 0], ["Co", "4g", 0.3682, 0.8682, 0], ["Pd", "2a", 0, 0, 0]], "relaxed_in": "r²SCAN", "starting_structure": "a calculated one from the Alexandria database"}, "ground_state": {"method": "r²SCAN", "program": "our DFT code", "energy_above_hull_meV_per_atom": 92, "magnetic_order": "antiferromagnetic"}, "notes_on_the_results": {"notes": ["At Mg, Co and Pd, a coarser mesh of k-points may change the gradient by up to a quarter, or by 0.04 × 10²¹ V/m² where it is small."]}, "run_times": {"this_property": ["Our DFT code, r²SCAN single point with electric field gradients, 2 runs (20 atoms, spin-polarised): 2.7 min (256 k-points) and 4.1 min (500 k-points) on 16 vCPUs (Intel Xeon)."]}}